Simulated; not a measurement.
{"material": "amorphous SiO₂/largely crystalline HfO₂ with an oxide layer of Mg, at 3.6×10¹⁴ cations/cm²", "family": "thinner and thicker dipole layers between amorphous silica and largely crystalline hafnia", "design": {"dopant": "Mg", "codopant": null, "share": 50, "cations": 4}, "added_cations_1e14_per_cm2": {"Mg": 3.63}, "method": "Learned potentials made this structure. NEP89 quenched the two films, and PET-MAD relaxed them, and then, with every mass set to 25 u, melted the middle of the stack at 5000 K, held it at 3200 K for 4.5 ps, cooled it to 1400 K in 9 ps and then to 100 K, and relaxed it. r²SCAN at 500 eV (PAW, Γ point, dipole correction) then relaxed it for up to 12 steps, towards 0.12 eV/Å. Atoms tagged 0 stayed where the potentials put them, and those tagged 2 moved as one body. The undoped stacks' and crystalline oxides' values were calculated beforehand in the DFT code, with the same PAW files. A threshold shift is the vacuum step of a blank, which is the same stack with a layer of HfO₂, less this stack's. The blank's layer has as many cations as this one. What HSE06 adds to the blank is taken from a blank with eight. No cell was tested for whether bonds still join the silica to the hafnia.", "check_against_measurements": "At this dose the method failed its check. With La, Al and Y, mean shifts from the blank were 0.165 V off, where predicting no shift gives 0.166, though the three came out in the measured order. From the stack with no layer, which wasn't the check's zero, they were 0.05 V off. The measured values were interpolated or scaled from other doses, and the other elements and quantities are unchecked at this one. Measured with Mg alone, in other stacks: −0.2 V (Ritzenthaler et al., ICICDT 2015) and −0.5 V (Sato et al., VLSI Symposium 2008), both at unknown doses.", "limits": "There is no silicon channel, gate metal or fixed charge, and the layer was put at the interface by hand. The potentials have no explicit long-range electrostatics. PET-MAD's energies favour large dipoles more than r²SCAN's do, so it probably exaggerates differences between layers. The slab's free faces can set its gap. The melt's height is fixed by an assumed volume for each oxide, which the added thickness mostly repeats.", "note": "This is one small glass. Its step scatters from glass to glass by 0.6 to 1.2 V, depending on the layer, so only the mean of many is a prediction. A state's shares are as the DFT code divides it among the atoms, and another division would give other shares.", "zero_of_the_shifts": "The blank only adds HfO₂ to HfO₂, which should shift nothing, yet its vacuum step lies 0.21 ± 0.05 V from that of the stack with no layer, for an unknown cause. So the zero of these shifts is unsure by about that much, and those from the blank were mostly more negative than the measured ones.", "threshold_shift_of_all_cells_V": {"mean": -0.235, "standard_error": 0.078, "cells": 127, "mean_from_the_stack_with_no_layer": -0.021}, "r2SCAN": {"vacuum_step_hafnia_less_silica_eV": -0.667, "slab_gap_eV": 4.282, "highest_filled_state_shares": {"O": 0.93, "Si": 0.0, "Hf": 0.07, "Mg": 0.0}, "lowest_empty_state_shares": {"O": 0.41, "Si": 0.0, "Hf": 0.59, "Mg": 0.0}, "threshold_shift_V": -0.875, "largest_force_left_eV_per_angstrom": 0.097, "dopants": {"Mg": {"effective_coordination_number": 3.49, "oxygen_bond_angstrom": 1.981, "share_of_its_oxygens_on_Si": 0.93, "share_of_its_oxygens_on_Hf": 0.21}}, "Si_O_Si_bridges": 38, "oxygens_on_one_Si": 20, "O_O_bonds": 0}, "structure_from_the_learned_potentials": {"cell_angstrom": [10.5, 10.5, 27.0], "elements": "O Si Si Si O O O Si O O O O O O O Si O O Si Si O O Si O O Si O O Si O Si O Si O Si O O O Si O O O O O Si Si O O O Si O O O O Si O O Si O O O O O Si O Si O Si Si Si O O O O O Hf O Hf O O Hf Hf Hf Hf Hf O O O Hf O O O O Hf O Hf O O O O O O O O O O O O O Hf O Hf Hf O Hf Hf O O O O Hf Hf O O O Hf O O Hf O Hf Hf Hf O O O Hf O O O O Hf O O Mg O O Mg Mg O O Mg", "tags": "11101010011010101100010010001110100001111110111101101010100001010011101011112111111121212122222122121222122212212221111121112221112222112212212111111111", "positions_angstrom": [[0.646, 7.073, 13.884], [6.349, 9.755, 10.132], [2.237, 6.421, 13.74], [6.634, 8.382, 7.284], [4.375, 10.401, 12.897], [3.826, 2.789, 8.598], [7.209, 0.617, 10.415], [9.465, 2.589, 8.051], [0.504, 2.255, 7.587], [8.375, 7.178, 12.607], [2.245, 8.217, 8.166], [0.215, 10.23, 7.545], [3.188, 7.608, 14.351], [9.564, 5.928, 5.864], [6.967, 8.684, 11.235], [0.152, 10.073, 5.909], [3.723, 1.815, 11.039], [4.582, 4.395, 10.54], [8.408, 1.641, 5.614], [4.251, 2.934, 7.059], [5.741, 6.997, 7.285], [4.771, 9.859, 10.078], [5.97, 5.375, 7.206], [7.142, 5.053, 6.142], [2.088, 3.793, 10.605], [5.689, 0.572, 5.876], [8.088, 7.968, 6.74], [10.138, 7.206, 8.174], [3.266, 0.92, 12.347], [2.398, 6.153, 12.134], [6.164, 4.575, 10.207], [8.391, 1.663, 7.249], [3.571, 3.172, 10.189], [6.766, 9.087, 8.726], [2.854, 0.858, 5.922], [1.548, 0.157, 5.25], [4.211, 0.313, 5.206], [1.243, 0.669, 9.746], [1.049, 7.583, 8.997], [6.809, 3.152, 10.502], [6.986, 6.229, 15.556], [9.862, 10.289, 11.631], [0.087, 4.939, 11.637], [4.683, 4.481, 6.759], [0.765, 10.071, 10.973], [7.756, 4.827, 15.66], [8.801, 4.451, 14.399], [9.245, 2.331, 9.647], [3.076, 2.492, 5.997], [0.099, 8.073, 15.097], [1.484, 6.153, 9.655], [6.43, 4.784, 8.642], [0.829, 8.59, 10.295], [9.149, 4.119, 7.655], [6.927, 7.152, 11.902], [2.651, 0.53, 7.532], [2.183, 5.0, 14.478], [9.586, 7.378, 6.641], [9.504, 0.503, 5.216], [8.792, 3.213, 5.216], [6.974, 1.133, 5.026], [10.377, 3.169, 15.968], [6.045, 9.573, 6.371], [9.534, 2.899, 14.549], [5.433, 1.809, 6.913], [8.686, 4.574, 6.161], [8.663, 2.357, 12.099], [7.943, 2.031, 10.741], [1.531, 5.325, 11.018], [1.196, 0.878, 8.166], [6.8, 5.859, 10.937], [10.424, 8.464, 5.744], [6.631, 0.855, 16.877], [4.826, 2.275, 18.338], [3.301, 3.26, 16.498], [10.256, 5.938, 17.935], [10.196, 1.287, 20.159], [3.42, 4.708, 17.849], [8.446, 5.012, 17.185], [5.612, 4.949, 17.83], [2.935, 1.377, 17.611], [10.359, 1.8, 17.48], [0.1, 9.152, 17.872], [5.804, 9.723, 17.776], [6.696, 5.066, 21.548], [1.479, 2.544, 18.424], [4.948, 9.018, 21.912], [3.432, 6.379, 16.856], [4.948, 7.65, 20.442], [1.208, 7.558, 18.348], [3.192, 3.816, 19.962], [6.696, 6.534, 20.153], [10.2, 3.816, 19.965], [10.196, 5.065, 21.55], [3.194, 1.287, 20.156], [7.94, 10.373, 15.557], [4.944, 3.769, 21.912], [1.449, 9.015, 21.914], [10.052, 7.097, 16.276], [10.195, 6.535, 20.157], [5.222, 7.773, 18.265], [1.448, 3.768, 21.924], [1.446, 0.958, 21.974], [8.446, 0.961, 21.973], [6.986, 9.685, 13.915], [8.443, 6.213, 21.971], [6.703, 3.814, 19.964], [4.947, 0.959, 21.966], [3.801, 10.067, 17.537], [4.947, 2.4, 20.441], [6.704, 9.063, 19.958], [1.978, 3.002, 14.875], [1.446, 7.65, 20.439], [1.445, 6.211, 21.971], [8.447, 7.652, 20.44], [6.834, 6.718, 17.516], [0.31, 2.866, 13.554], [1.405, 5.003, 17.854], [7.233, 8.767, 16.805], [1.24, 0.117, 18.228], [10.196, 10.312, 21.545], [3.206, 8.219, 16.462], [1.656, 1.355, 16.068], [9.427, 0.04, 17.0], [3.198, 6.536, 20.157], [6.699, 10.315, 21.544], [10.198, 9.064, 19.958], [8.523, 2.418, 18.286], [6.626, 3.036, 17.714], [8.604, 7.348, 18.421], [1.446, 2.402, 20.448], [8.448, 2.404, 20.446], [3.196, 10.311, 21.543], [8.452, 3.77, 21.923], [1.281, 8.854, 15.947], [9.491, 9.103, 14.565], [3.195, 5.064, 21.548], [6.7, 1.286, 20.154], [6.856, 3.504, 15.818], [4.948, 6.212, 21.974], [8.45, 9.018, 21.915], [5.163, 8.867, 13.791], [3.196, 9.063, 19.957], [4.932, 8.94, 15.751], [3.401, 9.512, 8.873], [8.656, 1.598, 14.807], [1.991, 10.454, 11.98], [9.642, 5.84, 13.064], [8.615, 9.242, 12.686], [5.643, 7.197, 12.858], [2.938, 2.019, 13.494], [10.422, 2.946, 11.612]]}, "structure_after_r2SCAN": {"cell_angstrom": [10.5, 10.5, 27.0], "elements": "O Si Si Si O O O Si O O O O O O O Si O O Si Si O O Si O O Si O O Si O Si O Si O Si O O O Si O O O O O Si Si O O O Si O O O O Si O O Si O O O O O Si O Si O Si Si Si O O O O O Hf O Hf O O Hf Hf Hf Hf Hf O O O Hf O O O O Hf O Hf O O O O O O O O O O O O O Hf O Hf Hf O Hf Hf O O O O Hf Hf O O O Hf O O Hf O Hf Hf Hf O O O Hf O O O O Hf O O Mg O O Mg Mg O O Mg", "tags": "11101010011010101100010010001110100001111110111101101010100001010011101011112111111121212122222122121222122212212221111121112221112222112212212111111111", "positions_angstrom": [[0.707, 6.923, 13.809], [6.333, 9.664, 10.16], [2.291, 6.278, 13.676], [6.634, 8.382, 7.284], [4.441, 10.285, 12.881], [3.826, 2.789, 8.598], [7.198, 0.519, 10.461], [9.465, 2.589, 8.051], [0.504, 2.255, 7.587], [8.438, 7.073, 12.569], [2.291, 8.074, 8.078], [0.215, 10.23, 7.545], [3.245, 7.45, 14.304], [9.564, 5.928, 5.864], [6.968, 8.562, 11.218], [0.152, 10.073, 5.909], [3.799, 1.726, 11.006], [4.625, 4.317, 10.568], [8.408, 1.641, 5.614], [4.251, 2.934, 7.059], [5.741, 6.997, 7.285], [4.747, 9.72, 10.105], [5.97, 5.375, 7.206], [7.142, 5.053, 6.142], [2.122, 3.699, 10.576], [5.689, 0.572, 5.876], [8.088, 7.968, 6.74], [10.138, 7.206, 8.174], [3.355, 0.823, 12.316], [2.442, 6.034, 12.066], [6.196, 4.493, 10.198], [8.391, 1.663, 7.249], [3.613, 3.103, 10.196], [6.766, 9.087, 8.726], [2.854, 0.858, 5.922], [1.548, 0.157, 5.25], [4.211, 0.313, 5.206], [1.225, 0.669, 9.745], [1.09, 7.501, 8.949], [6.833, 3.057, 10.438], [7.079, 6.039, 15.51], [9.921, 10.148, 11.609], [0.107, 4.807, 11.606], [4.683, 4.481, 6.759], [0.831, 10.013, 10.944], [7.846, 4.638, 15.628], [8.89, 4.278, 14.364], [9.244, 2.265, 9.634], [3.076, 2.492, 5.997], [0.173, 7.877, 15.058], [1.446, 6.055, 9.62], [6.43, 4.784, 8.642], [0.986, 8.56, 10.223], [9.149, 4.119, 7.655], [6.975, 7.036, 11.896], [2.651, 0.53, 7.532], [2.242, 4.86, 14.411], [9.586, 7.378, 6.641], [9.504, 0.503, 5.216], [8.792, 3.213, 5.216], [6.974, 1.133, 5.026], [10.484, 3.028, 15.926], [6.045, 9.573, 6.371], [9.634, 2.735, 14.516], [5.433, 1.809, 6.913], [8.686, 4.574, 6.161], [8.676, 2.247, 12.091], [7.947, 1.934, 10.734], [1.54, 5.212, 10.978], [1.196, 0.878, 8.166], [6.872, 5.735, 10.951], [10.424, 8.464, 5.744], [6.709, 0.657, 16.811], [4.927, 2.072, 18.279], [3.401, 3.072, 16.434], [10.385, 5.728, 17.889], [10.323, 1.092, 20.103], [3.554, 4.51, 17.791], [8.536, 4.827, 17.15], [5.731, 4.749, 17.78], [3.023, 1.182, 17.543], [10.47, 1.59, 17.399], [0.178, 8.947, 17.831], [5.864, 9.532, 17.695], [6.823, 4.871, 21.492], [1.574, 2.333, 18.369], [5.074, 8.823, 21.856], [3.562, 6.168, 16.782], [5.074, 7.455, 20.386], [1.332, 7.37, 18.277], [3.318, 3.62, 19.906], [6.822, 6.339, 20.097], [10.326, 3.62, 19.909], [10.322, 4.869, 21.494], [3.32, 1.091, 20.1], [8.034, 10.194, 15.529], [5.07, 3.574, 21.856], [1.575, 8.82, 21.858], [10.156, 6.847, 16.197], [10.322, 6.339, 20.101], [5.331, 7.584, 18.217], [1.575, 3.573, 21.868], [1.572, 0.762, 21.918], [8.572, 0.766, 21.917], [7.052, 9.54, 13.885], [8.569, 6.018, 21.915], [6.83, 3.618, 19.908], [5.074, 0.764, 21.91], [3.861, 9.867, 17.46], [5.073, 2.205, 20.385], [6.83, 8.868, 19.902], [2.059, 2.868, 14.84], [1.572, 7.454, 20.383], [1.571, 6.016, 21.915], [8.573, 7.456, 20.384], [6.959, 6.553, 17.461], [0.389, 2.694, 13.5], [1.532, 4.809, 17.804], [7.318, 8.581, 16.758], [1.323, -0.08, 18.154], [10.323, 10.116, 21.489], [3.276, 8.003, 16.421], [1.731, 1.186, 16.0], [9.497, -0.166, 16.989], [3.324, 6.34, 20.101], [6.825, 10.12, 21.488], [10.325, 8.869, 19.902], [8.64, 2.219, 18.227], [6.735, 2.838, 17.666], [8.748, 7.197, 18.355], [1.572, 2.207, 20.392], [8.575, 2.209, 20.39], [3.322, 10.116, 21.487], [8.578, 3.574, 21.867], [1.352, 8.656, 15.897], [9.554, 8.909, 14.553], [3.322, 4.868, 21.492], [6.826, 1.09, 20.098], [6.963, 3.308, 15.775], [5.074, 6.016, 21.918], [8.576, 8.823, 21.859], [5.232, 8.736, 13.773], [3.322, 8.868, 19.901], [5.024, 8.729, 15.725], [3.374, 9.396, 8.882], [8.793, 1.413, 14.803], [2.064, 10.387, 11.936], [9.666, 5.693, 13.042], [8.69, 9.105, 12.676], [5.702, 7.056, 12.865], [3.033, 1.921, 13.455], [10.444, 2.815, 11.582]]}, "run_times": ["melt and quench of 2 cells with the learned potential PET-MAD, 64 runs (152 atoms): 2,771 to 5,399 s each on 4 vCPUs (AMD EPYC, Intel Xeon).", "r²SCAN relaxation, 128 runs (152 atoms): 72 to 537 s each on 16 vCPUs (AMD EPYC, Intel Xeon).", "HSE06 single point, 4 runs (152 atoms): 340 to 747 s each on 16 vCPUs (AMD EPYC, Intel Xeon)."]}